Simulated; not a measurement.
{"formula": "TaNb2Zn", "space_group": "P4/mmm", "property": "Bader charges", "method": {"name": "r²SCAN, with Bader's analysis of the density", "program": "our DFT code", "known_error": "In our tests on over 100 crystals, our DFT code's and VASP's mean charges of an element differed by 0.01 e in the median, and by about 0.3 e at most, in perchlorates, where our DFT code's match a calculation with all the electrons."}, "notes": ["A Bader charge is not an oxidation state: in a salt it's usually smaller, and in an alloy it also counts how the atoms share the space.", "Our own script averages the atoms' charges, and gives any maximum of the density on a bond between two like atoms of a non-metal or metalloid to those atoms.", "Electrons between the atoms, as in an electride, count as an atom's unless the density has a maximum there.", "The values leave out spin–orbit coupling."], "structure": {"cell": {"a": 3.362, "c": 6.017}, "sites": [["Ta", "1a", 0, 0, 0], ["Nb", "2h", 0.5, 0.5, 0.2557], ["Zn", "1b", 0, 0, 0.5]], "relaxed_in": "r²SCAN", "starting_structure": "a calculated one from the Alexandria database"}, "values": {"mean_charges_e": {"Ta": -0.06, "Nb": 0.37, "Zn": -0.69}, "mean_basin_volumes_Å3": {"Ta": 18.3, "Nb": 16.9, "Zn": 16.0}}, "ground_state": {"method": "r²SCAN", "program": "our DFT code", "energy_above_hull_meV_per_atom": 57, "magnetic_order": "none"}, "run_times": {"this_property": ["Our DFT code, r²SCAN single point with Bader charges (4 atoms, 3,150 k-points): 16 s on 4 vCPUs (AMD EPYC)."]}}